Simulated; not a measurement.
{"property": "capture of carriers at a defect's level", "host": "Hf₀.₅Zr₀.₅O₂ in hafnia's polar orthorhombic form, with Hf and Zr in alternate (001) planes", "formula": "HfZrO4", "space_group": "Pc", "defect": "a vacancy of Hf next to a vacancy of O", "symbol": "v_Hf–v_O", "level": "(0/-1)", "lies_on": "site 2 of O's 4 kinds (2 Hf and 1 Zr at a mean 2.11 Å in the crystal)", "series": ["Capture at the levels of v_Hf–v_O in Hf₀.₅Zr₀.₅O₂ in hafnia's polar orthorhombic form, with Hf and Zr in alternate (001) planes", "Capture at the (0/-1) level of v_Hf in Hf₀.₅Zr₀.₅O₂ in hafnia's polar orthorhombic form, with Hf and Zr in alternate (001) planes, alone and with a neighbouring defect", "Capture at the (0/-1) level of v_O in Hf₀.₅Zr₀.₅O₂ in hafnia's polar orthorhombic form, with Hf and Zr in alternate (001) planes, alone and with a neighbouring defect"], "method": "Every value is calculated by DFT, and not measured, in our plane-wave PAW DFT code. Each is under its method's name: the screened hybrid HSE06; DD-r²SCAN, which is r²SCAN with a share of 1/ε∞ = 0.205 of unscreened exact exchange; the middle-range hybrid HISS; or plain r²SCAN, whose gap is too narrow. The cell has 144 sites, on r²SCAN's lattice, with one mean-value k-point and smooth cutoffs centred on 510 eV (HSE06 and HISS) and 540 eV (DD-r²SCAN and r²SCAN). Each charge's start came from a search of many sites, shapes and spins in r²SCAN and HSE06, on an earlier build. HSE06 relaxed those starts. To find two states that a downhill path joins, one charge's structure is then given the other charge and relaxed. Each method relaxed both states at those spins, and followed each along the line through the minima, with closed shells kept unpolarised. Lower electronic states were searched for at both minima's structures, and not at the other points. The points take a looser SCF tolerance than the default, which moved a test's energy by under 0.2 meV. Where the carrier leaves its orbital on the defect, the difference of the two curves is extended as a straight line. Levels have Kumagai and Oba's correction (Phys. Rev. B 89, 195205), and count from that method's own band edges. The ions beyond the cell are added, as a second vibration that a point charge displaces, to the relaxation energies, Huang–Rhys factors, light, barriers and cross-sections. Cross-sections follow Alkauskas, Yan and Van de Walle (Phys. Rev. B 90, 075202), on each method's anharmonic curves. All take HSE06's electron–phonon coupling with the bands within 26 meV of the edge, uncorrected for the cell's charge, and a point charge's Sommerfeld factor at HSE06's harmonic mean mass. That analysis is by our own code. There is no spin–orbit coupling, dispersion term, vibrational entropy or narrowing of the gap by vibrations.", "lab_check": {"result": "This kind missed most of the marks that were set before it was compared with measurements. Only its levels passed. The figures are HSE06's, mostly for Si, Ge and GaN, and no gate oxide or silicon nitride was checked.", "levels": "Passed in HSE06 and DD-r²SCAN, and missed in the other two. 55 of 57 were found, and missed by 0.13 eV on average (10% of the gap), and by up to 0.67. DD-r²SCAN's missed by 0.13, HISS's by 0.18 and r²SCAN's by 0.28. Differences within a host missed by 0.14 eV, which is 90% of their mean size, though those over 0.2 eV had the right sign in 93% of pairs. The only three in oxides (Ga₂O₃ and ZnO) were all about 0.4 eV too shallow (34 to 71% of their depth). HSE06's gaps of GaN and AlN are 8% too narrow, and the other hybrids' 5 to 16% too wide. Oxides' gaps may be further off.", "relaxation_energies": "Missed. 20 were too large by 0.17 eV on average (53% of the measured mean), as an offset and not a factor, and the other hybrids' were larger still. In GaN about 0.07 eV of that comes from how the measured ones are defined. Changes within a host were good to 28%, and those over 0.1 eV had the right sign in 96% of pairs. Ten phonon energies were 37% too low, largely as they leave out the ions beyond the cell.", "light": "Missed. All 16 energies were too low, by 0.45 eV on average (17%; DD-r²SCAN's missed by 12% and HISS's by 11%) and by up to 1.3 in ZnO, though changes over 0.2 eV within a host all had the right sign. Ten widths in GaN were within 11% on average, but their order was unreliable.", "cross_sections": "Missed badly. 30 of 44 got a value. The 16 that release under three times their relaxation energy were off by a median factor of 10, and by up to 10⁵. The other 14 were off by a median factor of about 6,000, and by up to 10¹⁰ or more, nearly all too low, as were all 7 at attractive centres.", "barriers": "Missed. The cross-sections' own had a value for only 11, which missed by 0.02 eV on average, or as much as their size. Of the 16 classical barriers on the curves, 8 were under 0.1 eV, and the rest were 0.12 to 2.3 eV. So a high barrier or a small cross-section here doesn't show that the real capture is slow."}, "known_error": "A random sample, of 69 levels of 25 defects, was repeated in HSE06 in a cell about twice as large, at one k-point. In gaps over 2 eV the levels moved by 0.3% of the gap on average, the relaxation energies by 1.5% of their mean and the barriers by 5% of theirs. In narrower gaps those were 1.3%, 7% and 27%, the last mostly in a few cases. Cross-sections typically moved under twofold, but at worst by over 10⁵ (in Ge). By the later, fuller set of those repeats, about one in nine distances between the minima, and one in seven Huang–Rhys factors, moved by 10% or more. Searching 26 crossings in all coordinates changed their barriers by about 20% of their mean, and lowered 5 by over 0.1 eV. In a small cell, VASP's HSE06 repeated 172 sums of the two relaxation energies to 0.3% of their mean in the wider gaps, and to 0.5% in the narrower. In one more it ended in another electronic state, and was 55% higher. A barrier that rests on an extended curve is rough. Searching 61 defects again, with three times the random moves, found a lower state at 7 of their 183 stable charges (4%).", "definitions": "Q is the mass-weighted distance along the straight line from the higher charge's minimum (x = 0) to the lower's (x = 1). A charge's relaxation energy is its energy at the other's structure above its own minimum. Its phonon energy is from the cell's curvature along Q about that minimum, and its Huang–Rhys factor counts the phonons in its relaxation. A barrier on the curves is the least classical energy at which the two states meet, with the carrier at its band's edge. Tunnelling or a crossing off the line can make a real activation energy far lower, and a repulsive centre's field adds to it. Marcus's is (released − λ)²/4λ, for the mean relaxation energy λ, where the two are within twofold. A capture is inverted if it releases more than the final charge's relaxation energy. Light's energies are vertical ones, between the level and that band's edge. They're given where they lie in the gap and both charges keep the carrier on the defect, and don't show that it glows. A width is at half height, for a Gaussian. It takes one vibration along the line for all those in the cell, and so is narrower than they would give wherever soft and stiff ones both take part. A cross-section is for direct capture by many phonons alone, into one final structure, and is the coefficient over √(3kT/m), with the density-of-states mass. It leaves out capture through excited or hydrogen-like states, other vibrations, Auger capture and light, so a real one can be far larger. The carrier is taken to be in its band, though many oxides trap holes by themselves. A host's atom between the sites, with an empty site beside it, has sometimes just swung aside by about 1 Å, with its bonds whole. A small v is a vacancy.", "notes_with_values_in_HSE06_unless_they_name_another_method": ["In this host HSE06 traps a hole with no defect, about 0.35 eV from its band's edge. So a defect binds one only by as much as its level is deeper than that.", "Some of these results are doubtful; see the notes after them."], "band_gap_eV": {"HSE06": 5.62, "DD-r²SCAN": 6.33, "HISS": 6.49, "r²SCAN": 4.47}, "level_above_valence_band_eV": {"HSE06": 1.68, "DD-r²SCAN": 1.82, "HISS": 2.22, "r²SCAN": 0.63}, "distance_between_the_minima_u½Å": {"HSE06": 3.76, "DD-r²SCAN": 3.97, "HISS": 4.22, "r²SCAN": 3.73}, "longest_move_of_an_atom_Å": {"HSE06": 0.56, "DD-r²SCAN": 0.61, "HISS": 0.67, "r²SCAN": 0.53}, "part_of_each_relaxation_energy_from_ions_beyond_the_cell_eV": 0.29, "states": [{"charge": 0, "net_spin_μB": 0, "structure_in_HSE06": "One O lies between the sites, with 1 O at 1.44 Å, 2 Zr at 2.12 to 2.18 Å and 1 Hf at 2.55 Å. A 3-fold site of O is empty, 4.08 Å from the O. A 7-fold site of Hf is empty, 3.25 Å from the O. A 3-fold site of O is empty, 1.18 Å from the O.", "relaxation_is_a_rough_one_from_an_extended_curve_in": "r²SCAN", "relaxation_energy_eV": {"HSE06": 2.46, "DD-r²SCAN": 2.55, "HISS": 3.33, "r²SCAN": 1.42}, "phonon_energy_meV": {"HSE06": 74, "DD-r²SCAN": 74, "HISS": 81, "r²SCAN": 68}, "Huang_Rhys_factor": {"HSE06": 33.0, "DD-r²SCAN": 34.0, "HISS": 41.0, "r²SCAN": 20.0}}, {"charge": -1, "net_spin_μB": 1, "structure_in_HSE06": "A 3-fold site of O is empty. A 7-fold site of Hf is empty. The two empty sites are 2.04 Å apart. Of the host's other atoms, these have drawn together: O–Hf from 3.44 to 2.71 Å.", "relaxation_energy_eV": {"HSE06": 3.88, "DD-r²SCAN": 4.08, "HISS": 4.3, "r²SCAN": 3.65}, "phonon_energy_meV": {"HSE06": 33, "DD-r²SCAN": 32, "HISS": 31, "r²SCAN": 32}, "Huang_Rhys_factor": {"HSE06": 110.0, "DD-r²SCAN": 120.0, "HISS": 130.0, "r²SCAN": 110.0}}], "electron_capture": {"reaction": "v_Hf–v_O(0) + e⁻ → v_Hf–v_O(-1)", "centre": "neutral", "energy_released_eV": {"HSE06": 3.94, "DD-r²SCAN": 4.51, "HISS": 4.28, "r²SCAN": 3.83}, "barrier_rests_on_an_extended_curve_in": "HSE06, DD-r²SCAN, HISS and r²SCAN", "barrier_on_the_curves_eV": {"HSE06": 0.0, "DD-r²SCAN": 0.01, "HISS": 0.01, "r²SCAN": "0.0 to 0.1, by where the extension begins"}, "Marcus's_barrier_eV": {"HSE06": 0.05, "DD-r²SCAN": 0.11, "HISS": 0.01}, "emitted_light_eV": {"HSE06": 0.06, "DD-r²SCAN": 0.42, "r²SCAN": 0.18}, "no_cross_section": "No usable electron–phonon coupling was obtained."}, "hole_capture": {"reaction": "v_Hf–v_O(-1) + h⁺ → v_Hf–v_O(0)", "centre": "attractive", "energy_released_eV": {"HSE06": 1.68, "DD-r²SCAN": 1.82, "HISS": 2.22, "r²SCAN": 0.63}, "Marcus's_barrier_eV": {"HSE06": 0.17, "DD-r²SCAN": 0.17, "HISS": 0.17}, "absorbed_light_that_frees_the_carrier_eV": {"HSE06": 5.56, "DD-r²SCAN": 5.91, "r²SCAN": 4.28}, "doubts_on_the_cross_section": "The coupling was taken at a minimum beyond the stretch over which the curves follow one orbital, so it may be another orbital's. An attractive centre often captures much faster through its hydrogen-like states.", "direct_multiphonon_cross_section_at_300_K_cm²": {"HSE06": 2.5e-16, "DD-r²SCAN": 6.9e-16, "HISS": 6.9e-17, "r²SCAN": 1.1e-18}, "its_range_among_the_hybrids_in_decades": 1.0, "in_HSE06": {"coupling_eV_per_u½Å": 0.024, "coupling_taken_at": "v_Hf–v_O(0)", "Sommerfeld_factor_at_300_K": 9.0, "coefficient_at_300_K_cm³_per_s": 1.9e-09, "cross_section_cm²": {"150 K": 2.8e-17, "450 K": 8.1e-16}, "its_activation_energy_near_300_K_eV": 0.08}}, "agreement_between_methods": {"the_level_lies": {"in the gap's lower half": "HSE06, DD-r²SCAN, HISS and r²SCAN"}, "the_lower_barrier_on_the_curves_is": {"the electron's": "HSE06, DD-r²SCAN and HISS"}, "the_electron's_capture_is": {"inverted": "HSE06, DD-r²SCAN and r²SCAN", "not inverted": "HISS"}, "the_hole's_capture_is": {"not inverted": "HSE06, DD-r²SCAN, HISS and r²SCAN"}, "range_of_λ_among_the_hybrids_as_percent_of_its_mean": 19}, "atoms_in_HSE06": {"orbital_that_takes_the_carrier": "By Löwdin's projections at x = 0.4 and one k-point, which can make like atoms differ, it has 45% on O1 (mostly p) and 40% on O2 (mostly p), and 1% on the half of the atoms that is furthest from the defect.", "bonds_and_near_distances_that_change_most_Å_from_0_to_-1": ["O1–O2 1.444 → 2.214", "O9–O1 5.471 → 4.925", "O1–O5 3.511 → 3.020", "O1–O7 5.080 → 4.655", "O2–Hf3 2.234 → 2.064", "O1–Hf2 2.549 → 2.707", "O2–Hf2 2.244 → 2.134", "Zr1–O11 2.131 → 2.228", "O1–Zr2 2.181 → 2.096"], "columns": "atom | place at x = 0, in Å from the defect's middle | move to x = 1, in Å | moments at x = 0 and 1, in μB | Bader charges likewise", "nearest_atoms": ["O1 | 0.69 0.13 1.94 | -0.31 -0.19 -0.42 | 0.00 0.65 | -0.71 -0.91", "O2 | 1.51 0.17 3.13 | 0.12 -0.08 0.21 | 0.00 0.27 | -0.77 -1.22", "Zr1 | 2.33 -1.11 1.45 | -0.10 0.08 0.07 | 0.00 0.00 | 2.69 2.72", "O3 | -1.68 2.75 -2.22 | 0.00 0.01 -0.01 | 0.00 0.00 | -1.41 -1.41", "Zr2 | -0.56 1.90 1.66 | 0.04 -0.06 -0.03 | 0.00 0.01 | 2.72 2.73", "O4 | 1.54 0.23 -1.88 | 0.01 0.01 -0.01 | 0.00 0.00 | -1.32 -1.32", "O5 | -1.60 -1.99 0.33 | -0.01 0.01 -0.02 | 0.00 0.01 | -1.30 -1.30", "Hf1 | -2.90 1.78 -0.87 | -0.01 0.01 -0.01 | 0.00 0.00 | 2.75 2.74", "Zr3 | -0.34 1.82 -3.69 | 0.00 0.00 0.00 | 0.00 0.00 | 2.71 2.71", "O6 | 1.22 -2.34 0.33 | 0.00 -0.02 0.02 | 0.00 0.01 | -1.32 -1.32", "O7 | 1.13 -2.50 -2.38 | 0.00 0.01 0.00 | 0.00 0.00 | -1.33 -1.33", "O8 | -1.05 0.82 3.49 | 0.03 0.01 -0.01 | 0.00 0.00 | -1.37 -1.37", "O9 | -1.82 -2.06 -2.40 | 0.00 0.00 -0.01 | 0.00 0.00 | -1.32 -1.32", "O10 | -2.00 0.72 0.72 | -0.10 0.03 0.01 | 0.00 0.02 | -1.38 -1.37", "Hf2 | -0.18 -0.97 4.07 | 0.07 0.04 -0.03 | 0.00 0.00 | 2.78 2.78", "Hf3 | 2.55 1.90 4.09 | -0.03 -0.10 -0.01 | 0.00 0.01 | 2.77 2.78", "O11 | 3.85 -2.00 0.24 | -0.03 0.04 0.01 | 0.00 0.00 | -1.38 -1.39"]}, "curves_in_HSE06": {"columns": "x | Q in u½Å | the cell's energy in eV above its own minimum, of v_Hf–v_O(0) | of v_Hf–v_O(-1). Brackets mark a point that the curve leaves out, as one charge's electrons are changing their state there or before it, and a dash one that wasn't obtained.", "points": ["-0.41 | -1.53 | 2.664 | –", "-0.32 | -1.21 | 1.450 | –", "-0.23 | -0.86 | 0.631 | –", "-0.16 | -0.58 | 0.260 | (4.152)", "0.00 | 0.00 | 0.000 | (3.590)", "0.20 | 0.75 | 0.266 | 2.169", "0.40 | 1.50 | 0.825 | 1.036", "0.60 | 2.25 | 1.421 | 0.389", "0.80 | 3.00 | 1.881 | 0.084", "1.00 | 3.76 | 2.179 | 0.000", "1.25 | 4.70 | (2.445) | 0.102", "1.62 | 6.09 | (2.898) | 0.581", "1.97 | 7.40 | – | 1.412", "2.32 | 8.70 | – | 2.577"]}, "host_crystal": {"primitive_cell_Å": ["0.0000 5.0511 0.0000", "-0.0077 0.0000 5.0781", "5.2654 0.0000 -0.0080"], "supercell_matrix": [[-2, 1, -1], [1, -2, -1], [-1, -2, 1]], "nearest_image_Å": 12.5, "means_over_directions_in_r²SCAN": {"optical_permittivity": 4.88, "static_permittivity": 23.6, "mean_longitudinal_optical_phonon_meV": 83}, "masses_of_one_band_and_valley_in_HSE06": {"electron": {"density_of_states": 1.8, "harmonic_mean": 1.8}, "hole": {"density_of_states": 2.5, "harmonic_mean": 1.7}}}, "notes_on_the_results": {"notes_with_values_in_HSE06_unless_they_name_another_method": ["At the other charge's structure v_Hf–v_O(0) has a lower electronic state than the one whose values are given: by 0.71 eV in HSE06 (net spin 0 μB), 0.94 eV in DD-r²SCAN (net spin 2 μB) and 1.25 eV in HISS (net spin 2 μB).", "v_Hf–v_O(-1) is never the lowest charge (a negative U), by at least 0.18 eV: 0 and -2 are equal at 1.50 eV from the valence band's edge.", "In HSE06, DD-r²SCAN, HISS and r²SCAN the carrier changes its orbital on the defect between the minima. The curves keep to one orbital, so barriers beyond that change are less sure.", "In DD-r²SCAN and HISS an atom moves by over 0.6 Å, so one straight vibration describes the change only roughly."]}, "run_times": ["HSE06 relaxation and search for lower electronic states in our DFT code, 3 runs (142 atoms): 28 to 35 s each on one H100.", "HSE06 in our DFT code: both charges' relaxations, the points of both curves, and the searches for lower electronic states (142 atoms): 219 s on one H100.", "HSE06 relaxation of the perfect supercell, and band edges in the primitive cell, in our DFT code (144 atoms): 24 s on one H200.", "HSE06 electron–phonon couplings with the band edges in our DFT code (142 atoms): 71 s on one H100.", "DD-r²SCAN in our DFT code: both charges' relaxations, the points of both curves, and the searches for lower electronic states (142 atoms): 316 s on one H100.", "DD-r²SCAN relaxation of the perfect supercell, and band edges in the primitive cell, in our DFT code (144 atoms): 24 s on one H200.", "HISS in our DFT code: both charges' relaxations, the points of both curves, and the searches for lower electronic states (142 atoms): 391 s on one H100.", "HISS relaxation of the perfect supercell, and band edges in the primitive cell, in our DFT code (144 atoms): 34 s on one H200.", "r²SCAN in our DFT code: both charges' relaxations, the points of both curves, and the searches for lower electronic states (142 atoms): 1,701 s on 32 vCPUs (Intel Xeon Platinum 8375C).", "r²SCAN relaxation of the perfect supercell, and band edges in the primitive cell, in our DFT code (144 atoms): 17 s on 32 vCPUs (AMD EPYC)."]}